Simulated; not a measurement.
{"formula": "CaMnO2", "space_group": "Pmmn", "property": "effective masses", "method": {"name": "r²SCAN+U without spin–orbit coupling or phonons, as the bare bands' conductivity masses, averaged over each edge's carriers at 300 K", "program": "The DFT code and BoltzTraP2 26.3.1"}, "notes": ["A carrier's mass is the harmonic mean over directions.", "The distance to the next band is the least at one k-point, among the states within 0.1 eV of the edge.", "The moments are held in their order, which a real crystal may have lost at 300 K. Another order, even of nearly the same energy, can halve or double a heavy mass.", "Values are capped at 50 mₑ. A heavier mass is only rough, and the interpolation's noise can make it far too light.", "These masses can depend strongly on the U, and with the same U two codes differed by a quarter in one of our tests. Real carriers in such a crystal may hop as small polarons, which are left out.", "The remaining notes are on the crystal's structure and ground state.", "In our tests on oxides of divalent Mn or Ni, the gap in r²SCAN with a U was mostly too narrow, by up to 1.8 eV.", "r²SCAN+U can choose the wrong magnetic order, or give one to a crystal that really has none."], "caution": "Some of these results are doubtful; see the notes after them.", "structure": {"origin_choice": 2, "cell": {"a": 3.247, "b": 4.674, "c": 6.484}, "sites": [["Ca", "2a", 0.25, 0.25, 0.1342], ["Mn", "2a", 0.25, 0.25, 0.6211], ["O", "2b", 0.25, 0.75, 0.1346], ["O", "2b", 0.25, 0.75, 0.6089]], "relaxed_in": "r²SCAN+U (U = 1.7 eV on Mn)", "starting_structure": "a calculated one from the Materials Project"}, "values": {"electron_mass_mₑ": 0.39, "electron_masses_by_direction_mₑ": {"along a": 0.37, "along c": 0.39, "along b": 0.41}, "electron_density_of_states_mass_mₑ": 0.38, "effective_density_of_conduction_states_at_300_K_per_cm3": 5.9e+18, "distance_to_the_next_conduction_band_of_its_spin_eV": 0.43, "hole_mass_mₑ": 4.6, "hole_masses_by_direction_mₑ": {"along a": 2.1, "along c": 5.7, "along b": "over 50"}, "hole_density_of_states_mass_mₑ": 9.3, "effective_density_of_valence_states_at_300_K_per_cm3": 7.1e+20, "distance_to_the_next_valence_band_of_its_spin_eV": 0.0}, "ground_state": {"method": "r²SCAN+U", "program": "dft", "energy_above_hull_meV_per_atom": 19, "magnetic_order": "antiferromagnetic"}, "notes_on_the_results": {"notes": ["Holes: 2.15 mₑ along a, 5.73 along c and 170 along b, with a harmonic mean of 4.65. Their density-of-states mass, with all bands and valleys, is 9.25 mₑ. At the edge's own wavevector, the next band of its spin lies 0.03 eV lower. Among the states within 0.1 eV of the edge, that vertical distance falls to zero.", "The magnetic cell is twice as large as the crystal's primitive cell. That folds the bands, so the next band can be the same one, brought from another wavevector."], "on_the_method": {"known_error": "We have no test on magnets or on bands as narrow as its holes', whose masses depend strongly on the functional and the U, and whose real carriers often hop as small polarons."}}, "run_times": {"this_property": ["r²SCAN+U single point with band energies, 5 runs (16 atoms, 192 k-points, spin-polarised): from 23 s (bands at 103 k-points) to 58 s (bands at 320 k-points) on 16 vCPUs (AMD EPYC), summing to 3.4 min.", "BoltzTraP2, band interpolation and Boltzmann transport (16 atoms, 10 bands, 628 irreducible k-points): 13 s on 4 vCPUs (AMD EPYC).", "Together these used 56 vCPU-minutes."]}}